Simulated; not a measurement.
{"formula": "Hf2TiRh", "space_group": "P4/mmm", "property": "magnetic moments under pressure", "method": {"name": "r²SCAN, from cells of slightly less and more volume with the shape and atoms relaxed, at 0 K", "program": "dft", "known_error": "In our tests of r²SCAN on three strongly magnetic metals, the net moment's fall with pressure was within 12% of the measured one in two of them, but three times too small in YFe₂, and in 29 crystals whose d ln m/d ln V was 1 or more, another meta-GGA found no magnetic order in half, and typically differed by a factor of two in the rest."}, "notes": ["The values leave out spin–orbit coupling.", "The remaining notes are on the crystal's structure and ground state.", "r²SCAN can give a metal moments that are too large, or that the real one lacks, and can choose the wrong order."], "structure": {"cell": {"a": 3.312, "c": 6.723}, "sites": [["Hf", "2g", 0, 0, 0.262], ["Ti", "1c", 0.5, 0.5, 0], ["Rh", "1d", 0.5, 0.5, 0.5]], "relaxed_in": "r²SCAN", "starting_structure": "a calculated one from the Alexandria database"}, "values": {"log_moment_slope_with_log_volume": 1.02, "hydrostatic_bulk_modulus_GPa": 142}, "ground_state": {"method": "r²SCAN", "program": "dft", "energy_above_hull_meV_per_atom": 17, "magnetic_order": "antiferromagnetic"}, "notes_on_the_results": {"notes": ["With 2% less and more volume (steps of 0.02 in ln V), and the shape and atoms relaxed, in the same magnetic order, the pressure changes by +2.96 and −2.73 GPa, which is a bulk modulus of 142 GPa. Each 1% of volume changes a by 0.30% and c by 0.39%.", "The integral of the spin density's size, which is 0.55 μB per atom, changes by −2.07% when squeezed and by +2.01% when stretched, so d ln m/d ln V is 1.02."]}, "run_times": {"this_property": ["r²SCAN relaxation in a fixed cell, 5 runs (8 atoms, 800 k-points, spin-polarised): from 22 s (1 step) to 44 s (3 steps) on 16 vCPUs (AMD EPYC), summing to 2.6 min."]}}